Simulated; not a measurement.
{"formula": "Hf7ZrO16", "space_group": "P1", "property": "pair of antisites", "of": {"defect": "Hf and Zr on each other's sites", "charge": 0}, "method": {"name": "r²SCAN supercell, relaxed in a fixed cell", "program": "dft", "known_error": "It wasn't checked against measurement; in seven tests a larger cell changed it by up to 0.34 eV, and may change it by more where the two atoms aren't neighbours or leave their sites."}, "notes": ["Two nearby atoms of unlike elements, from among Hf and Zr, were exchanged in a supercell of 96 atoms that repeats every 10.1 Å, and all atoms were relaxed in the fixed cell.", "Only the neutral defect was calculated, though in a crystal with a gap a charged one may cost less.", "An element's sites are numbered in the order in which the structure lists them.", "The values leave out spin–orbit coupling.", "The remaining notes are on the crystal's structure and ground state.", "The gap in r²SCAN is typically 20 to 30% too narrow, by our tests."], "structure": {"cell": {"a": 7.137, "b": 7.146, "c": 7.276, "alpha": 119.25, "beta": 119.16, "gamma": 90.33}, "sites": [["Hf", "1a", 0, 0, 0], ["Hf", "1a", 0.0167, 0.0165, 0.4999], ["Hf", "1a", 0.0326, 0.5323, 0.5653], ["Hf", "1a", 0.0493, 0.5493, 0.065], ["Hf", "1a", 0.4997, 0.4991, 0.0001], ["Hf", "1a", 0.5324, 0.0313, 0.5646], ["Hf", "1a", 0.5497, 0.0486, 0.0646], ["Zr", "1a", 0.5174, 0.5161, 0.5013], ["O", "1a", 0.0004, 0.8604, 0.6645], ["O", "1a", 0.1216, 0.3709, 0.7642], ["O", "1a", 0.1782, 0.928, 0.3012], ["O", "1a", 0.1861, 0.5481, 0.398], ["O", "1a", 0.3207, 0.1787, 0.1639], ["O", "1a", 0.3693, 0.7268, 0.8975], ["O", "1a", 0.389, 0.1384, 0.8005], ["O", "1a", 0.4096, 0.6602, 0.2634], ["O", "1a", 0.5011, 0.359, 0.6654], ["O", "1a", 0.6224, 0.8726, 0.7653], ["O", "1a", 0.6784, 0.4272, 0.2992], ["O", "1a", 0.6877, 0.0481, 0.3991], ["O", "1a", 0.8202, 0.6811, 0.1643], ["O", "1a", 0.8688, 0.2279, 0.8988], ["O", "1a", 0.8918, 0.6402, 0.802], ["O", "1a", 0.9104, 0.1598, 0.2646]], "relaxed_in": "r²SCAN", "starting_structure": "an ordered model of a disordered alloy, made by putting other elements into a structure from the Materials Project or the Crystallography Open Database and relaxing it with the learned potential PET-OMat"}, "values": {"energy_to_exchange_two_nearby_atoms_eV": 0.0}, "ground_state": {"method": "r²SCAN", "program": "dft", "energy_above_hull_meV_per_atom": 20, "magnetic_order": "none"}, "notes_on_the_results": {"notes": ["The cheapest pair is Hf2–Zr (5.06 Å), whose exchange takes 0.00 eV.", "The mean distance to the atoms that were nearest to each site goes from 2.15 to 2.16 Å with Zr on Hf2's site (7 O, which end at 2.04 to 2.26 Å) and from 2.16 to 2.15 Å with Hf on Zr's site (7 O, which end at 2.03 to 2.25 Å).", "The crystal's gap in r²SCAN is 4.77 eV, and the swap leaves no level deep in it, and no free electrons or holes.", "A learned potential (PET-OMat) gave DFT its first guesses, and found no other low minimum by pushing the atoms around this pair, leaving aside any in which it goes back. Also relaxed: Hf2–Zr (5.03 Å), at the same energy; Hf2–Zr (5.04 Å), at the same energy; another Hf2–Zr (5.06 Å), at the same energy; Hf2–Zr (5.24 Å), at the same energy; another Hf2–Zr (5.24 Å), at the same energy; Hf5–Zr (3.53 Å), at the same energy; Hf1–Zr (3.52 Å), at the same energy; Hf3–Zr (3.71 Å), at the same energy; Hf5–Zr (3.75 Å), at the same energy; Hf6–Zr (3.71 Å), at the same energy; Hf1–Zr (3.76 Å), at the same energy; Hf7–Zr (3.89 Å), at the same energy; and 5 more."]}, "run_times": {"this_property": ["The learned potential PET-OMat, relaxations of a supercell with an antisite pair (96 atoms, 18 defect positions): 54 s on 16 vCPUs (Intel Xeon).", "r²SCAN relaxation in a fixed cell, 17 runs (96 atoms, 8 k-points, 4 steps): 49 to 86 s each on 16 vCPUs (AMD EPYC), summing to 19 min.", "r²SCAN single point, 49 runs: from 26 s (24 atoms, 108 k-points) to 3.2 min (96 atoms, 3×3×3 k-mesh) on 16 vCPUs (AMD EPYC), summing to 91 min.", "r²SCAN single point (24 atoms, 32 k-points): 35 s on 4 vCPUs (AMD EPYC).", "Together these used 30 vCPU-hours.", "Its runs, timed or not, include those on the perfect crystal."]}}